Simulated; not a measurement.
{"formula": "ZnAl2O4", "space_group": "Fd-3m", "property": "point defect", "of": {"defect": "Cl on O's site"}, "method": {"name": "r²SCAN supercell at one k-point, searched from several starting structures in PBEsol, relaxed in VASP, given its energies by single points in our DFT code, corrected for its size, and set against HSE06's band edges, with VASP's changes of energy in a larger supercell of 182 atoms", "program": "VASP 6.6.1 for the supercells' structures, with our DFT code for their energies, our DFT code for the band edges and the permittivity, and pydefect 0.10.1 for the correction", "known_error": "Twenty donors' levels were 0.15 eV from measured ones on average, but the seven deeper than 0.1 eV were 0.4 off and the worst 1.4; formation energies were 0.5 eV off for Schottky and Frenkel pairs, nearly all in halides, and a like calculation of neutral oxygen vacancies was 0.8 eV off; those tests had no larger supercell. All those tests but the oxygen vacancies' had VASP's energies for the supercells, and not our DFT code's. The cells weren't relaxed again in our DFT code, which would usually change the energies only slightly."}, "notes": ["Charges from +1 to −1 were calculated, in a supercell of 84 atoms whose images lie 9.9 Å apart. There, at one mean-value k-point, away from Γ, VASP relaxed eleven defect structures with PBEsol, and then, with r²SCAN, the best at each charge that the defect held. A relaxation stops, often at its first step in the second functional, once it is predicted to gain under 4 meV more in the first or 8 meV in the second, and that gain is counted. One that runs out of steps may have up to 50 meV left. The size correction (after Kumagai and Oba) uses a static permittivity of 8.6.", "The remaining notes are on the crystal's structure and ground state.", "The gap in r²SCAN is typically 20 to 30% too narrow, by our tests."], "caution": "Some of these results are doubtful; see the notes after them.", "structure": {"origin_choice": 2, "cell": {"a": 8.079}, "sites": [["Zn", "8a", 0.125, 0.125, 0.125], ["Al", "16d", 0.5, 0.5, 0.5], ["O", "32e", 0.2641, 0.2641, 0.2641]], "relaxed_in": "r²SCAN", "starting_structure": "a measured one from the Crystallography Open Database"}, "values": {"host_band_gap_eV": 5.99, "stable_charges": [1, 0], "further_charges_may_be_stable": true, "transition_levels": [{"charges": "+1/0", "above_valence_band_eV": null, "below_conduction_band_eV": null}], "formation_energy_with_fermi_level_at_valence_band_top_eV": {"+1": -0.86, "0": null}, "formation_energy_with_fermi_level_in_mid_gap_eV": 2.13, "growth_for_these_energies": {"favours_the_defect": "most", "chemical_potentials_from_elements_at_0_K_eV": {"Cl": -2.07, "O": -3.73}, "in_equilibrium_with": ["elemental Zn", "solid Al₂O₃ from the Materials Project", "solid ZnCl₂ from the Materials Project"]}, "unpaired_electrons": {"+1": 0, "0": 1}}, "ground_state": {"method": "r²SCAN", "program": "our DFT code", "energy_above_hull_meV_per_atom": 0, "magnetic_order": "none"}, "notes_on_the_results": {"notes": ["Aligned by the mean electrostatic potential, HSE06's valence-band top lies 0.95 eV below r²SCAN's, and its conduction-band bottom 0.25 eV above r²SCAN's, whose gap is 4.79 eV with the supercell's settings. Unless it is said below, a deep level stays put while those edges move, so its depth changes by that edge's shift.", "The formation energies and levels are from single points in our DFT code with r²SCAN, at the same k-point, on the structures that VASP relaxed: the perfect cell's and the defect's at a charge of +1, and also as the trapped electron distorts it. The elements' energies are our DFT code's too, as the chemical potentials are. The structures, the spins, the orbitals that decide which states count, the changes in the larger supercell and the relaxation that follows a capture are VASP's. So are r²SCAN's own gap and band edges above.", "With r²SCAN, VASP also relaxed the states that are stable or nearly so in a larger supercell, of 182 atoms whose images lie 12.8 Å apart, and corrected them likewise. That changed their energies by −0.03 eV at +1 and −0.01 eV at 0 with the electron trapped. The results include those changes, while the structures, the relaxation that follows a capture and any other state's energy are the first cell's. Counting from the valence-band top, the first cell alone gave (+1/0) at 5.53 eV. Not all of that is settled.", "It isn't known whether the defect can turn negative.", "At a charge of +1, it has 1 Zn at 2.28 Å and 3 Al at 2.30 Å, where O had 3 Al at 1.91 Å and 1 Zn at 1.95 Å, and lies 0.4 Å off the site, and one Zn atom has moved 0.7 Å away from the defect's site. At a charge of 0 the defect has the localised electron. It is shared by two Zn, which close from 2.80 to 2.46 Å and hold 30% and 18% of its orbital.", "The following capture's numbers are only for information, and aren't settled, since the energy of one of its two charges isn't. At a charge of 0 the defect can capture a hole from the valence-band top, which frees 5.55 eV. The atoms then move, by 2.4 amu^½ Å in mass-weighted distance, and give 1.34 eV to phonons, so the emission peaks at 4.21 eV. Of that relaxation, 0.38 eV is the correction for the cell's size, mostly for the ions' polarisation beyond it. The motion and its forces are only those within the cell. By the forces that set off that motion, the phonons' mean energy is 75 meV, and so the Huang–Rhys factor is 18. That makes the band 0.75 eV wide at half its height in the cold, and 0.79 eV at 300 K. The two states' parabolas cross 3.3 eV up, which is the classical barrier to capture without light. Any error in HSE06's gap passes into these energies.", "At a charge of −1 the extra electrons spread widely from each of the search's usual starting structures that settled in PBEsol, whose conduction band lies too low. So four distorted starting structures were relaxed again at a k-point where that band lies 0.92 eV higher. None gave a settled structure with those electrons localised in the gap. A DX centre isn't ruled out.", "At a charge of 0 the electron is loosely trapped. In our tests such ones came out up to 1.1 eV deeper than in HSE06, so that charge's energy and levels aren't settled.", "These numbers aren't settled, and are only for information. With the Fermi level at the valence-band top, the formation energy came out at 4.69 eV at a charge of 0. A localised carrier's energy is from an orbital of the distorted cell without it, and moves with its band edge from r²SCAN to HSE06. Counted from the valence-band top, the runs put the level (+1/0) at 5.55 eV.", "Cl₂ and O₂ are taken as no richer than at 1000 K and 1 bar, and all else is at 0 K. With the Fermi level less than 0.86 eV above the valence-band top its energy is below zero, so it would form until it had pushed the Fermi level back. The supercell's shape and volume were held, and the strain around this Cl reaches its images, so the formation energies may be too high or too low.", "Only the nearest neighbours are listed, so longer bonds may be left out. HSE06 often makes so wide a gap too narrow, by a few tenths of an eV or, in the widest, by over 2 eV, so levels may lie further from one edge or both than is given, and one just inside the true gap may be missed. The edges' error also passes into the formation energies of charged states, and of those with a shallow or localised carrier."]}, "run_times": {"this_property": ["Our DFT code, r²SCAN single point, 4 runs: from 7 s (14 atoms, 4×4×4 k-mesh) to 34 s (84 atoms, 1 k-point) on 4 vCPUs (Intel Xeon), summing to 80 s.", "Our DFT code, HSE06 single point (14 atoms, 4×4×4 k-mesh): 12 s on 16 vCPUs (AMD EPYC).", "Our DFT code, r²SCAN single point with band energies, 2 runs (14 atoms, 5×5×5 k-mesh): 7 s (bands at 4 k-points) and 7 s (bands at 16 k-points) on 4 vCPUs.", "Our DFT code, r²SCAN DFPT Γ-point phonons, permittivity and Born charges with their ground state (14 atoms, 4×4×4 k-mesh, further k-points of its own for the field's response): 27 s on 4 vCPUs (Intel Xeon 6975P-C).", "pydefect, finite-size charge corrections, 16 runs: 2 to 3 s each on 4 vCPUs, summing to 43 s.", "Its runs, timed or not, include those on the perfect crystal, and any on an element, but not those behind its hull of competing phases."]}}